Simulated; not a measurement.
{"formula": "BaNb2O6", "space_group": "Pbam", "property": "band gap", "method": {"name": "HSE06, without phonons or spin–orbit coupling, but for the values that name the coupling", "program": "dft", "known_error": "In our tests on 35 oxides of early transition metals to which it gave over 4 eV, HSE06's gap was always wider than the measured one, mostly an edge of absorption, by 1.0 eV on average."}, "notes": ["Coordinates of k are in the reciprocal axes of the conventional cell.", "The remaining notes are on the crystal's structure and ground state.", "A measured crystal that otherwise matches it is reported with a distortion to a lower symmetry, which the calculated one lacks."], "values": {"band_gap_eV": 4.08, "gap_type": "indirect", "valence_top_at": "zone-boundary point k = (0, 0, 0.5)", "conduction_bottom_at": "Γ", "least_direct_gap_eV": 4.63, "least_direct_gap_at": "Γ", "band_gap_with_spin_orbit_eV": 4.08}, "measured": ["Measured on BaNb2O6 (C2221): band gap 3.77 eV (powder, diffuse reflectance).", "Measured on BaNb2O6 (C2221): band gap 3.84 eV (powder, diffuse reflectance)."], "structure": {"cell": {"a": 6.13, "b": 10.47, "c": 3.897}, "sites": [["Ba", "2a", 0, 0, 0], ["Nb", "4h", 0.0447, 0.3483, 0.5], ["O", "4g", 0.0925, 0.3483, 0], ["O", "4h", 0.1136, 0.8048, 0.5], ["O", "4h", 0.1955, 0.5397, 0.5]], "relaxed_in": "r²SCAN", "starting_structure": "a measured one from the Crystallography Open Database"}, "ground_state": {"method": "r²SCAN", "program": "dft", "energy_above_hull_meV_per_atom": 0, "band_gap_eV": 3.09, "magnetic_order": "none"}, "notes_on_the_results": {"notes": ["Spin–orbit coupling doesn't change the gap in r²SCAN on this structure, and so is taken not to change HSE06's.", "The remaining notes are on the crystal's structure and ground state.", "The crystal's relaxation began in space group P2_1/c with 18 atoms in the primitive cell, and ended within 0.03 Å of the higher symmetry of space group Pbam."]}, "run_times": {"this_property": ["HSE06 single point with band energies (18 atoms, 30 k-points, bands at 3 k-points): 65 s on 16 vCPUs (Intel Xeon).", "r²SCAN+SOC single point with band energies (18 atoms, 36 k-points, with a search for the band edges): 11 min on 16 vCPUs (Intel Xeon).", "Together these used 3.1 vCPU-hours.", "Of these, the runs added for a study of the band edges with spin–orbit coupling used 2.8 vCPU-hours."]}}